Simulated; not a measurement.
{"formula": "B13N2", "space_group": "C2/m", "property": "vacancy", "of": {"defect": "B vacancy", "charge": 0}, "method": {"name": "r²SCAN supercell, relaxed in a fixed cell", "program": "dft", "known_error": "In 25 pure metals the vacancy's energy was 0.3 eV from the measured one on average and up to 1.1 eV off; no alloy or metallic compound was checked, and of magnetic compounds only two oxides, whose O vacancies were 0.3 and 0.9 eV too high."}, "notes": ["An element's sites are numbered in the order in which the structure lists them.", "The remaining notes are on the crystal's structure and ground state.", "r²SCAN can give a metal moments that are too large, or that the real one lacks, and can choose the wrong order."], "caution": "The crystal's structure or ground state is in some doubt; see the notes after the results.", "values": {"formation_energy_with_its_atom_put_in_its_element_eV": null, "element_as": null, "change_of_net_moment_muB": null}, "structure": {"cell": {"a": 8.856, "b": 5.451, "c": 9.544, "beta": 112.26}, "sites": [["B", "4i", 0.033, 0, 0.3386], ["B", "4i", 0.1696, 0, 0.6678], ["B", "4i", 0.2585, 0, 0.3019], ["B", "4i", 0.3317, 0, 0.8357], ["B", "4i", 0.4622, 0, 0.1577], ["B", "8j", 0.0363, 0.2607, 0.6], ["B", "8j", 0.0408, 0.2388, 0.0997], ["B", "8j", 0.1683, 0.3338, 0.0017], ["B", "8j", 0.1699, 0.1677, 0.5054], ["N", "4i", 0.0859, 0, 0.1988], ["N", "4i", 0.4229, 0, 0.3025]], "relaxed_in": "r²SCAN", "starting_structure": "a calculated one from the Materials Project"}, "ground_state": {"method": "r²SCAN", "program": "dft", "energy_above_hull_meV_per_atom": 103, "magnetic_order": "antiferromagnetic", "kind_of_order_is_decided_in_this_method": false}, "notes_on_the_results": {"notes": ["Its energy isn't settled. Of the 110 atoms over 5.0 Å away, it moves 5 by more than the 0.5 Å that is allowed. The largest such move is B's 0.72 Å, so the supercell may be too small for it, or the crystal unstable. The crystal itself has a lower form, into which the defect lets it relax. With the atom put back, the supercell of 180 atoms relaxes to 17 meV per atom under the crystal, or 3.02 eV in all. There B has moved furthest, by 0.71 Å, and to within 0.1 Å the space group is P1. The electrons or holes that it frees crowd the bands of so small a supercell, which can make its energy far too high. In a supercell of 180 atoms that repeats every 8.9 Å, the calculation gave −4.18 eV for the vacancy on B3, against α-rhombohedral B (space group R-3m). The vacancy is set against the supercell relaxed without it, which lies 3.02 eV under the undistorted crystal. The cell's net moment changed by 2.92 μB. A lone vacancy's energy in this crystal may be very different, so nothing here counts as a value. A learned potential (PET-OMat) finds the crystal itself ready to distort, as DFT does, so DFT started from the undistorted crystal. Other minima weren't looked for, and one may be lower.", "The remaining notes are on the crystal's structure and ground state.", "The crystal's relaxation began in space group R-3m with 15 atoms in the primitive cell, and didn't keep that symmetry.", "The magnetic order is undecided, since the lowest states are too close to rank with confidence.", "Against the structure on which the magnetic orders were first compared, the lowest one's relaxation strains the crystal by up to 1.4% and shifts atoms by up to 0.47 Å.", "The ground state's Fermi level lies about 1.6 eV above a gap of about 1.3 eV, with 4 electrons between them for every 60 atoms."]}, "run_times": {"this_property": ["Choice of a supercell: 2 s on 16 vCPUs (AMD EPYC).", "The learned potential PET-OMat, relaxations of a supercell with a vacancy (179 atoms, 9 defect positions): 9.2 min on 16 vCPUs (AMD EPYC).", "r²SCAN relaxation in a fixed cell, 10 runs (12 k-points, spin-polarised): from 2.3 min (179 atoms, 7 steps) to 15 min (179 atoms, 32 steps) on 16 vCPUs (AMD EPYC), summing to 70 min.", "r²SCAN single point, 2 runs (60 atoms, spin-polarised): 13 s (36 k-points) and 97 s (441 k-points) on 16 vCPUs (AMD EPYC).", "r²SCAN single point, 2 runs (147 k-points, spin-polarised): 13 min (180 atoms) and 18 min (179 atoms) on 32 vCPUs (AMD EPYC).", "Together these used 38 vCPU-hours.", "Its runs, timed or not, include those on the perfect crystal, but not any shared ones behind its element's energy."]}}